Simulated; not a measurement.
{"formula": "Mg6NiRh5", "space_group": "Immm", "property": "electric field gradients and quadrupole couplings", "method": {"name": "r²SCAN", "program": "our DFT code", "known_error": "In our tests on 74 crystals, 83 quadrupole couplings of various elements lay typically 10% from the measured ones, and within 25% four times in five, though small ones can be far off."}, "notes": ["The gradients are for atoms at rest. Vzz is the tensor's principal value of largest size. A coupling is the size of eQVzz/h, for the isotope's tabulated quadrupole moment Q (Stone, IAEA, INDC(NDS)-0833, 2021). A site's number counts its element's sites in the structure's order.", "The gradient at Ni is less sure than the known error says. In our repeats of gradients over 0.3 × 10²¹ V/m² that passed our other checks, our DFT code's and VASP's sizes differed by over a quarter at 17 of 48 sites of Ni and 12 of 44 of Ir, against 4% of all others."], "caution": "Some of these results are doubtful; see the notes after them.", "values": {"sites": {"Mg1": {"Vzz_1e21_V_per_m2": 0.36, "asymmetry": 0.53, "Vzz_axis": "along a", "isotope": "25Mg", "quadrupole_coupling_size_MHz": 1.71, "highest_NQR_line_MHz": 0.489}, "Mg2": {"Vzz_1e21_V_per_m2": 0.3, "asymmetry": 0.0, "Vzz_axis": "along its bonds to Ni and Rh", "isotope": "25Mg", "quadrupole_coupling_size_MHz": 1.45, "highest_NQR_line_MHz": 0.435}, "Ni": {"Vzz_1e21_V_per_m2": 0.67, "asymmetry": 0.48, "isotope": "61Ni", "quadrupole_coupling_size_MHz": 2.63, "highest_NQR_line_MHz": 1.37}, "Rh1": {"Vzz_1e21_V_per_m2": 2.81, "asymmetry": 0.12}, "Rh2": {"Vzz_1e21_V_per_m2": -1.28, "asymmetry": 0.11}, "Rh3": {"Vzz_1e21_V_per_m2": 0.38, "asymmetry": 0.61}}}, "structure": {"cell": {"a": 4.346, "b": 6.174, "c": 13.042}, "sites": [["Mg", "4g", 0, 0.2507, 0], ["Mg", "8l", 0, 0.2497, 0.3332], ["Ni", "2b", 0, 0.5, 0.5], ["Rh", "2c", 0.5, 0.5, 0], ["Rh", "4i", 0, 0, 0.1637], ["Rh", "4j", 0.5, 0, 0.3333]], "relaxed_in": "r²SCAN", "starting_structure": "a calculated one from the Alexandria database"}, "ground_state": {"method": "r²SCAN", "program": "our DFT code", "energy_above_hull_meV_per_atom": 6, "magnetic_order": "none"}, "notes_on_the_results": {"notes": ["At Ni, Rh1, Rh2 and Rh3, a coarser mesh of k-points may change the gradient by up to a quarter, or by 0.04 × 10²¹ V/m² where it is small."]}, "run_times": {"this_property": ["Our DFT code, r²SCAN single point with electric field gradients (12 atoms, 1,125 k-points): 16 s on 16 vCPUs (AMD EPYC).", "Our DFT code, r²SCAN single point with electric field gradients (12 atoms, 480 k-points): 28 s on 4 vCPUs (AMD EPYC).", "Together these used 6.1 vCPU-minutes."]}}